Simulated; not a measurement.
{"formula": "NbFe4In", "space_group": "F-43m", "property": "band gap", "method": {"name": "HSE06, without phonons or spin–orbit coupling", "program": "dft", "known_error": "In our tests HSE06 closed several narrow gaps, of up to 0.3 eV, and an optical one of 0.75 eV. A zero can also be false where the real crystal has a lower symmetry."}, "notes": ["The remaining notes are on the crystal's structure and ground state.", "r²SCAN puts the magnetic metals Cr, Fe and Co too low in energy beside many of their compounds, so one that has been made can seem unstable, most of all where that element is among its competing phases.", "r²SCAN can give a metal moments that are too large, or that the real one lacks, and can choose the wrong order."], "structure": {"cell": {"a": 6.946}, "sites": [["Nb", "4a", 0, 0, 0], ["Fe", "16e", 0.6252, 0.6252, 0.6252], ["In", "4c", 0.25, 0.25, 0.25]], "relaxed_in": "r²SCAN", "starting_structure": "a calculated one from the Alexandria database"}, "values": {"band_gap_eV": 0.0}, "ground_state": {"method": "r²SCAN", "program": "dft", "energy_above_hull_meV_per_atom": 25, "band_gap_eV": 0.0, "magnetic_order": "ferrimagnetic"}, "notes_on_the_results": {"notes": ["Neither spin has a gap at the Fermi level in HSE06."]}, "run_times": {"this_property": ["HSE06 single point with band energies (6 atoms, 6×6×6 k-mesh, bands at 9 k-points, spin-polarised): 44 s on 16 vCPUs (AMD EPYC).", "HSE06 single point (6 atoms, 6×6×6 k-mesh, spin-polarised): 21 s on 16 vCPUs (AMD EPYC).", "Together these used 17 vCPU-minutes."]}}